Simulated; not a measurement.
{"formula": "MnCo2", "space_group": "Cmmm", "property": "plasma frequency and Fermi velocity", "method": {"name": "r²SCAN", "program": "The DFT code and BoltzTraP2 26.3.1", "known_error": "In our tests on 28 metals, its plasma frequencies missed the measured ones by 13% in the median and were mostly too high, most of all in the magnets Fe and FeSn, at 1.7 and 2.6 times the measured."}, "notes": ["BoltzTraP2 interpolated the bands from 3248 irreducible k-points. The sums over the Fermi surface are at 300 K, without spin–orbit coupling. The plasma frequency is Drude's, unscreened. All electrons are taken to have one mean free path λ, which isn't calculated. Correlations that make electrons heavier are left out.", "These are the figures of the magnetic order that is given, and can change much with that order.", "The remaining notes are on the crystal's structure and ground state.", "r²SCAN can give a metal moments that are too large, or that the real one lacks, and can choose the wrong order.", "r²SCAN's large moments on Mn made several metals' volumes over 5% too large in our tests."], "caution": "The crystal's structure or ground state is in some doubt; see the notes after the results.", "structure": {"cell": {"a": 4.044, "b": 12.132, "c": 2.847}, "sites": [["Mn", "4i", 0, 0.331, 0], ["Co", "2a", 0, 0, 0], ["Co", "2c", 0.5, 0, 0.5], ["Co", "4j", 0, 0.16, 0.5]], "relaxed_in": "r²SCAN", "starting_structure": "a calculated one from the Alexandria database"}, "values": {"plasma_frequency_eV": 4.42, "rms_fermi_velocity_1e5_m_per_s": 6.07, "resistivity_times_mean_free_path_1e-16_ohm_m2": 17.3, "lowest_plasma_frequency_eV": 4.3, "highest_plasma_frequency_eV": 4.49, "resistivity_times_mean_free_path_along_best_axis_1e-16_ohm_m2": 16.0, "resistivity_times_mean_free_path_along_worst_axis_1e-16_ohm_m2": 20.7, "spin_polarisation_of_current_percent": 84}, "ground_state": {"method": "r²SCAN", "program": "dft", "energy_above_hull_meV_per_atom": 0, "magnetic_order": "ferromagnetic"}, "notes_on_the_results": {"notes": ["The plasma frequency is 4.49 eV along c, 4.48 along a and 4.30 along b, with a root mean square of 4.42.", "The resistivity times λ is 16.0 × 10⁻¹⁶ Ω m² along c, 16.0 along a and 20.7 along b, with a harmonic mean of 17.3.", "The mean plasma frequency is 4.24 eV for the majority spin and 1.24 eV for the minority spin, which add in squares. In these sums the two spins have 0.14 and 0.09 states per eV and atom, with root-mean-square velocities of 7.47 and 2.72 × 10⁵ m/s. With one relaxation time, the current's spin polarisation is 84%, in favour of the majority spin.", "The remaining notes are on the crystal's structure and ground state.", "The crystal's relaxation moved far from the starting structure."]}, "run_times": {"this_property": ["r²SCAN single point with band energies, 14 runs (6 atoms, 1,188 k-points, spin-polarised): from 8 s (bands at 190 k-points) to 29 s (bands at 541 k-points) on 16 vCPUs, summing to 4.5 min.", "BoltzTraP2, band interpolation and Boltzmann transport, 3 runs (6 atoms, 14 bands): from 26 s (190 irreducible k-points) to 33 s (1,210 irreducible k-points) on 4 vCPUs (AMD EPYC), summing to 89 s.", "BoltzTraP2, band interpolation and Boltzmann transport (6 atoms, 14 bands, 3,248 irreducible k-points): 53 s on 32 vCPUs (Intel Xeon).", "Together these used 1.8 vCPU-hours."]}}